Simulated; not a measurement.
{"formula": "CdSb2", "space_group": "Pna2_1", "property": "relaxed structure and formation energy", "method": {"name": "r²SCAN+rVV10", "program": "dft", "known_error": "On compounds with a large volume per atom in our tests, it missed measured formation enthalpies by 0.06 eV per atom and volumes by 1.7% on average. Its competing phases and elements may have used one too. Put on one zero, their energies agreed within 0.13 meV per atom in nine of ten, but about one magnetic run in fifty ended in another state."}, "notes": ["A learned potential took the relaxation's first steps, and DFT finished it. No distortion of lower symmetry was looked for, except any that an order of spins or orbitals brings, so the crystal may be unstable against one.", "The values with spin–orbit coupling rest on a further run, with no atom moved. All the others leave it out.", "The hull is built from a list of measured and predicted phases of these elements, in the same method. Most of those were relaxed by a learned potential and then loosely by DFT, which in a few left the potential's cell as it was.", "A label such as Sb1 counts that element's sites, in the structure's order.", "The formation energy is relative to hcp Cd and rhombohedral Sb.", "Without spin–orbit coupling, a narrow gap in r²SCAN+rVV10 of a compound of Sb, Te, Hg or Tl can be too wide as well as too narrow."], "values": {"formation_energy_eV_per_atom": -0.016, "energy_above_hull_meV_per_atom": 38, "cohesive_energy_eV_per_atom": 2.32, "band_gap_eV": 0.92, "gap_is_direct": true, "least_direct_gap_eV": 0.92, "density_g_per_cm3": 5.58, "volume_Å3_per_atom": 35.33, "magnetic_order": "none", "formation_energy_with_spin_orbit_eV_per_atom": -0.016, "band_gap_with_spin_orbit_eV": 0.9, "least_direct_gap_with_spin_orbit_eV": 0.9, "dimensions_of_bonding": 3, "is_polar": true, "nearest_neighbours_Å": {"Sb–Sb": 2.79, "Cd–Sb": 2.8}, "neighbours": {"Cd": "4 Sb (1 at 2.80, 2 at 2.82 and 1 at 2.86 Å) [tetrahedron, angles 98 to 125°]", "Sb1": "2 Sb at 2.79 and 2.83 Å and 2 Cd at 2.82 and 2.86 Å", "Sb2": "2 Sb at 2.79 and 2.83 Å and 2 Cd at 2.80 and 2.82 Å"}, "lowest_mixture_of_other_formulas": [{"formula": "CdSb", "space_group": "Pbca", "share_of_atoms": 0.667, "formation_energy_eV_per_atom": -0.082, "structure_is_from": "the Materials Project"}, {"formula": "Sb", "share_of_atoms": 0.333}], "energy_above_that_mixture_meV_per_atom": 38}, "structure": {"cell": {"a": 11.131, "b": 6.187, "c": 6.156}, "sites": [["Cd", "4a", 0.1482, 0.1068, 0], ["Sb", "4a", 0.0036, 0.7591, 0.1597], ["Sb", "4a", 0.142, 0.423, 0.3297]], "relaxed_in": "r²SCAN+rVV10", "before_relaxation": {"source": "a guess, made by putting other elements into another crystal's structure, and relaxing or resizing it with learned potentials", "space_group": "Pna2_1", "cell": {"a": 11.104, "b": 6.196, "c": 6.231}, "sites": [["Cd", "4a", 0.1461, 0.1062, 0], ["Sb", "4a", 0.0021, 0.7588, 0.1578], ["Sb", "4a", 0.1429, 0.4237, 0.3288]]}}, "notes_on_the_results": {"notes": ["Another structure of this formula, one built by analogy with a form of CdAs₂, in space group I4_122, lies 18 meV per atom below the crystal. That structure has a formation energy of −0.035 eV per atom and 31.1 Å³ per atom, and is listed with 6 atoms in its primitive cell. On its own mesh of k-points, that structure's gap is 0.1 eV in r²SCAN+rVV10 (a full calculation, which looks between those k-points, may find it up to 1 eV narrower, or closed).", "The relaxed crystal is itself among the listed phases, one built by analogy with a form of CdP₂.", "No moments survive from a start with parallel spins.", "The band gap is direct, at the zone-boundary point k = (0.5, 0.5, 0.5). Here k is in the reciprocal axes of the conventional cell."]}, "run_times": {"relaxation_and_ground_state": ["The learned potential PET-MAD, first guess at the structure, which DFT may not use (12 atoms): 12 s on 4 vCPUs (AMD EPYC).", "r²SCAN+rVV10 single point, 2 runs (12 atoms): 19 s (36 k-points) and 29 s (24 k-points, spin-polarised) on 4 vCPUs (AMD EPYC).", "r²SCAN+rVV10 relaxation (12 atoms, 24 k-points, 6 steps): 27 s on 4 vCPUs (AMD EPYC).", "r²SCAN+rVV10 relaxation (12 atoms, 90 k-points, 5 steps): 23 s on 16 vCPUs (AMD EPYC).", "r²SCAN+rVV10 single point with band energies, 3 runs (12 atoms, 75 k-points): from 11 s (bands at 24 k-points) to 29 s (bands at 84 k-points) on 16 vCPUs (AMD EPYC), summing to 55 s.", "r²SCAN+rVV10+SOC single point with band energies (12 atoms, 36 k-points, bands at 14 k-points): 42 s on 16 vCPUs (AMD EPYC).", "Together these used 38 vCPU-minutes."]}}